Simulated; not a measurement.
{"formula": "Bi4GeS7", "space_group": "P-3m1", "property": "effective masses", "method": {"name": "r²SCAN+rVV10 without spin–orbit coupling or phonons, as the bare bands' conductivity masses, averaged over each edge's carriers at 300 K", "program": "The DFT code and BoltzTraP2 26.3.1"}, "notes": ["A carrier's mass is the harmonic mean over directions.", "The distance to the next band is the least at one k-point, among the states within 0.1 eV of the edge.", "Spin–orbit coupling on its heavy atoms can change the masses markedly.", "Coordinates of k are in the reciprocal axes of the conventional cell.", "The remaining notes are on the crystal's structure and ground state.", "The ground state's two gaps alone don't show whether spin–orbit coupling has inverted the bands.", "Without spin–orbit coupling, the gap in r²SCAN+rVV10 of a compound of Pb, Bi or Po can be far wider than the real one, as it is in PbTe and Bi₂Te₃.", "With spin–orbit coupling a gap in r²SCAN+rVV10 is usually too narrow, unless the bands are inverted, so it needn't be nearer the real one than the gap without."], "caution": "Some of these results are doubtful; see the notes after them.", "values": {"electron_mass_mₑ": 0.27, "electron_masses_by_direction_mₑ": {"in the ab plane": 0.18, "along c": 49}, "electron_density_of_states_mass_mₑ": 0.45, "effective_density_of_conduction_states_at_300_K_per_cm3": 7.7e+18, "conduction_bottom_at": "A", "distance_to_the_next_conduction_band_eV": 0.06, "hole_mass_mₑ": 0.98, "hole_masses_by_direction_mₑ": {"in the ab plane": 0.92, "along c": 1.1}, "hole_density_of_states_mass_mₑ": 2.9, "effective_density_of_valence_states_at_300_K_per_cm3": 1.2e+20, "valence_top_at": "near k = (0.32, 0, 0.25)", "distance_to_the_next_valence_band_eV": 0.01}, "structure": {"cell": {"a": 3.984, "c": 21.875}, "sites": [["Bi", "2d", "1/3", "2/3", 0.1546], ["Bi", "2d", "1/3", "2/3", 0.4142], ["Ge", "1a", 0, 0, 0], ["S", "1b", 0, 0, 0.5], ["S", "2c", 0, 0, 0.2208], ["S", "2d", "1/3", "2/3", 0.652], ["S", "2d", "1/3", "2/3", 0.9321]], "relaxed_in": "r²SCAN+rVV10", "starting_structure": "a calculated one, made by putting other elements into a structure from the Materials Project or the Crystallography Open Database and relaxing it with the learned potential PET-OMat"}, "ground_state": {"method": "r²SCAN+rVV10", "program": "dft", "energy_above_hull_meV_per_atom": 55, "magnetic_order": "none"}, "notes_on_the_results": {"notes": ["The valence band comes within 0.02 eV of its top at A too."], "on_the_method": {"known_error": "Spin–orbit coupling takes much of this crystal's gap, so these masses can be far off, which our tests don't cover."}}, "run_times": {"this_property": ["r²SCAN+rVV10 single point with band energies, 6 runs (12 atoms, 144 k-points): from 7 s (bands at 27 k-points) to 19 s (bands at 320 k-points) on 16 vCPUs (AMD EPYC), summing to 82 s.", "r²SCAN+rVV10 single point with band energies (12 atoms, 144 k-points, bands at 1 k-point): 11 s on 4 vCPUs (AMD EPYC).", "BoltzTraP2, band interpolation and Boltzmann transport (12 atoms, 5 bands, 549 irreducible k-points): 16 s on 4 vCPUs (Intel Xeon).", "Together these used 24 vCPU-minutes."]}}